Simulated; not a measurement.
{"formula": "Sr7Au3", "space_group": "P6_3mc", "property": "plasma frequency and Fermi velocity", "method": {"name": "r²SCAN", "program": "The DFT code and BoltzTraP2 26.3.1", "known_error": "In our tests on 28 metals, its plasma frequencies missed the measured ones by 13% in the median and were mostly too high, most of all in the magnets Fe and FeSn, at 1.7 and 2.6 times the measured."}, "notes": ["BoltzTraP2 interpolated the bands from 429 irreducible k-points. The sums over the Fermi surface are at 300 K, without spin–orbit coupling. The plasma frequency is Drude's, unscreened. All electrons are taken to have one mean free path λ, which isn't calculated. Correlations that make electrons heavier are left out."], "values": {"plasma_frequency_eV": 1.84, "rms_fermi_velocity_1e5_m_per_s": 2.61, "resistivity_times_mean_free_path_1e-16_ohm_m2": 40.5, "lowest_plasma_frequency_eV": 1.82, "highest_plasma_frequency_eV": 1.89, "resistivity_times_mean_free_path_along_best_axis_1e-16_ohm_m2": 37.4, "resistivity_times_mean_free_path_along_worst_axis_1e-16_ohm_m2": 42.2}, "structure": {"cell": {"a": 11.091, "c": 7.234}, "sites": [["Sr", "2b", "1/3", "2/3", 0], ["Sr", "6c", 0.1248, 0.8752, 0.203], ["Sr", "6c", 0.4579, 0.5421, 0.5298], ["Au", "6c", 0.1883, 0.8117, 0.7929]], "relaxed_in": "r²SCAN", "starting_structure": "a measured one from the Crystallography Open Database"}, "ground_state": {"method": "r²SCAN", "program": "dft", "energy_above_hull_meV_per_atom": 0, "magnetic_order": "none"}, "notes_on_the_results": {"notes": ["The plasma frequency is 1.82 eV in the ab plane and 1.89 along c, with a root mean square of 1.84.", "The resistivity times λ is 42.2 × 10⁻¹⁶ Ω m² in the ab plane and 37.4 along c, with a harmonic mean of 40.5."]}, "run_times": {"this_property": ["r²SCAN single point with band energies, 9 runs (20 atoms, 96 k-points): from 31 s (bands at 20 k-points) to 2.5 min (bands at 320 k-points) on 16 vCPUs (AMD EPYC), summing to 15 min.", "BoltzTraP2, band interpolation and Boltzmann transport, 5 runs (20 atoms, 13 bands): from 2 s (20 irreducible k-points) to 7 s (429 irreducible k-points) on 4 vCPUs (Intel Xeon), summing to 20 s.", "Together these used 4.1 vCPU-hours."]}}